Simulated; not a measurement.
{"material": "amorphous SiO₂/largely crystalline HfO₂ with an oxide layer of Pr, at 10.9×10¹⁴ cations/cm²", "family": "thinner and thicker dipole layers between amorphous silica and largely crystalline hafnia", "design": {"dopant": "Pr", "codopant": null, "share": 50, "cations": 12}, "added_cations_1e14_per_cm2": {"Pr": 10.88}, "method": "Learned potentials made this structure. NEP89 quenched the two films, and PET-MAD relaxed them, and then, with every mass set to 25 u, melted the middle of the stack at 5000 K, held it at 3200 K for 4.5 ps, cooled it to 1400 K in 9 ps and then to 100 K, and relaxed it. r²SCAN in our DFT code at 500 eV (PAW, Γ point, dipole correction) then relaxed it for up to 12 steps, towards 0.12 eV/Å. Atoms tagged 0 stayed where the potentials put them, and those tagged 2 moved as one body. The undoped stacks' and crystalline oxides' values were calculated beforehand in our DFT code, with the same PAW files. A threshold shift is the vacuum step of a blank, which is the same stack with a layer of HfO₂, less this stack's. The learned potential is poor for open 4f shells, so it melted La in place of Pr, and only the DFT relaxation tells the two apart. There Pr is trivalent, with its 4f electrons held in the core, so their levels are left out of the gap. The blank's layer has as many cations as this one. What HSE06 adds to the blank is taken from a blank with eight. No cell was tested for whether bonds still join the silica to the hafnia.", "check_against_measurements": "At this dose the method failed its check. With La, Al and Y, mean shifts from the blank were 0.37 V off, where predicting no shift gives 0.29, though the three came out in the measured order. From the stack with no layer, which wasn't the check's zero, they were 0.20 V off. The measured values were interpolated or scaled from other doses, and the other elements and quantities are unchecked at this one. No measured shift was compared for Pr.", "limits": "There is no silicon channel, gate metal or fixed charge, and the layer was put at the interface by hand. The potentials have no explicit long-range electrostatics. PET-MAD's energies favour large dipoles more than r²SCAN's do, so it probably exaggerates differences between layers. The slab's free faces can set its gap. The melt's height is fixed by an assumed volume for each oxide, which the added thickness mostly repeats.", "note": "This is one small glass. Its step scatters from glass to glass by 0.6 to 1.2 V, depending on the layer, so only the mean of many is a prediction. A state's shares are as our DFT code divides it among the atoms, and another division would give other shares.", "caution": "Some of these results are doubtful; see the notes after them.", "zero_of_the_shifts": "The blank only adds HfO₂ to HfO₂, which should shift nothing, yet its vacuum step lies 0.41 ± 0.05 V from that of the stack with no layer, for an unknown cause. So the zero of these shifts is unsure by about that much, and those from the blank were mostly more negative than the measured ones.", "threshold_shift_of_all_cells_V": {"mean": -0.858, "standard_error": 0.08, "cells": 127, "mean_from_the_stack_with_no_layer": -0.445}, "r2SCAN": {"vacuum_step_hafnia_less_silica_eV": -2.704, "slab_gap_eV": 3.197, "highest_filled_state_shares": {"O": 0.95, "Si": 0.03, "Hf": 0.0, "Pr": 0.02}, "lowest_empty_state_shares": {"O": 0.39, "Si": 0.0, "Hf": 0.6, "Pr": 0.0}, "threshold_shift_V": 1.234, "largest_force_left_eV_per_angstrom": 0.202, "dopants": {"Pr": {"effective_coordination_number": 5.31, "oxygen_bond_angstrom": 2.407, "share_of_its_oxygens_on_Si": 0.51, "share_of_its_oxygens_on_Hf": 0.44}}, "Si_O_Si_bridges": 39, "oxygens_on_one_Si": 18, "O_O_bonds": 0}, "structure_from_the_learned_potentials": {"cell_angstrom": [10.5, 10.5, 31.0], "elements": "O O O O O Si Si O Si Si Si O Si Si O O O Si O Si Si O O Si Si Si O O O O O Si O O O O O O O O Si O O O Si O O O O O O O O Si O O O Si Si O Si Si Si O Si O Si O O O O O Hf O O O Hf O Hf O O O O O O O Hf O O O Hf Hf O O O O Hf O O O O O O Hf Hf O Hf O Hf O O Hf O O Hf Hf O O Hf O Hf O Hf O Hf O Hf O O Hf O Hf O O Hf O O O O O O O Hf Hf O Pr Pr O Pr O Pr Pr O Pr O Pr O O O O O O O Pr O Pr O O O Pr O O Pr Pr", "tags": "101011000000111100101101001100010011001110100001010111001011010010110110211222221212112212212221212111111112222111222112211211122212121221211211111111111111111111111111111111", "positions_angstrom": [[9.582, 7.073, 10.437], [6.463, 9.793, 5.254], [4.06, 8.53, 11.856], [7.145, 3.904, 5.634], [8.24, 5.358, 12.235], [9.286, 0.677, 8.979], [5.062, 9.721, 6.092], [4.737, 3.018, 6.178], [2.286, 0.317, 6.171], [1.471, 7.931, 7.44], [6.609, 5.971, 8.527], [3.157, 4.156, 7.908], [9.095, 3.851, 15.757], [9.521, 5.651, 11.29], [1.189, 8.092, 9.05], [4.729, 2.828, 17.64], [5.326, 6.929, 8.152], [5.747, 4.28, 6.369], [3.016, 4.518, 16.134], [3.699, 2.698, 7.367], [0.034, 8.416, 10.155], [4.204, 5.151, 12.507], [3.79, 0.089, 5.535], [4.636, 3.604, 12.514], [8.681, 3.822, 6.202], [6.807, 9.943, 8.521], [9.718, 9.757, 9.668], [5.648, 0.085, 12.199], [4.597, 8.189, 5.982], [6.177, 4.528, 7.92], [0.676, 4.201, 8.546], [3.844, 2.0, 10.081], [8.748, 3.639, 7.822], [8.982, 10.395, 5.314], [0.365, 5.41, 12.148], [6.694, 5.994, 10.113], [1.889, 9.407, 6.883], [8.011, 6.479, 7.806], [9.822, 2.037, 9.72], [7.672, 0.813, 8.8], [2.181, 4.278, 9.204], [4.516, 2.015, 8.586], [6.057, 3.477, 13.308], [9.978, 0.842, 7.531], [9.97, 1.032, 5.915], [5.452, 10.163, 7.631], [8.366, 7.775, 5.492], [2.456, 2.865, 10.049], [2.732, 6.909, 7.188], [0.731, 8.644, 11.591], [0.962, 0.732, 5.307], [1.952, 1.451, 15.218], [3.605, 0.494, 10.638], [3.312, 1.378, 14.328], [9.45, 2.54, 5.555], [2.49, 1.681, 7.045], [7.547, 8.734, 12.293], [7.912, 9.303, 5.832], [7.486, 6.435, 15.419], [6.553, 9.372, 10.003], [9.066, 6.73, 6.546], [7.004, 10.017, 11.487], [4.341, 6.862, 6.843], [4.889, 5.607, 5.938], [4.108, 10.127, 11.952], [9.337, 5.275, 5.864], [9.798, 3.535, 9.032], [4.826, 2.802, 11.121], [0.046, 7.358, 6.876], [2.428, 5.556, 10.081], [9.253, 4.357, 10.304], [7.828, 9.237, 7.466], [9.604, 9.484, 24.206], [3.734, 6.049, 21.94], [8.404, 10.344, 17.521], [0.217, 0.735, 23.927], [6.935, 7.734, 25.297], [5.784, 2.484, 25.737], [4.344, 2.482, 24.217], [2.976, 9.476, 25.679], [9.362, 9.402, 22.053], [0.532, 5.985, 25.742], [3.83, 0.45, 19.848], [5.784, 5.988, 25.737], [7.615, 7.432, 16.707], [7.204, 1.886, 20.41], [6.936, 4.235, 25.302], [2.975, 5.979, 25.69], [4.209, 9.463, 22.072], [0.217, 4.233, 23.93], [9.601, 2.485, 24.209], [3.108, 4.17, 18.12], [2.939, 0.733, 23.732], [5.464, 4.232, 23.921], [2.976, 2.475, 25.696], [9.215, 6.104, 21.907], [9.603, 5.985, 24.205], [4.085, 4.316, 20.028], [0.532, 2.482, 25.746], [9.412, 0.317, 14.124], [10.103, 6.674, 17.874], [3.773, 7.942, 20.017], [1.734, 2.227, 21.498], [0.126, 5.935, 19.638], [0.332, 2.71, 20.135], [4.213, 2.476, 22.136], [4.914, 6.252, 19.968], [5.466, 7.731, 23.911], [4.347, 5.981, 24.216], [2.942, 7.72, 23.731], [8.223, 2.488, 25.674], [0.141, 9.332, 20.293], [5.876, 6.371, 15.091], [1.846, 5.686, 18.581], [1.684, 7.73, 25.316], [1.682, 4.23, 25.322], [8.192, 4.234, 23.718], [8.609, 2.592, 16.681], [9.165, 8.468, 17.58], [8.192, 0.739, 23.717], [6.933, 0.735, 25.3], [9.05, 8.006, 19.825], [8.344, 0.728, 21.554], [8.223, 9.485, 25.667], [2.69, 7.942, 21.69], [9.366, 2.476, 22.063], [7.992, 7.689, 21.515], [2.94, 4.222, 23.738], [0.533, 9.482, 25.744], [4.349, 9.481, 24.208], [6.937, 9.623, 21.195], [1.684, 0.73, 25.318], [3.194, 8.885, 16.776], [0.22, 7.735, 23.922], [5.282, 9.461, 20.043], [5.784, 9.484, 25.73], [8.224, 5.988, 25.669], [1.7, 9.768, 21.511], [8.194, 7.732, 23.715], [1.181, 4.536, 20.85], [0.006, 4.529, 16.111], [5.462, 0.734, 23.915], [2.936, 4.057, 21.641], [3.104, 0.793, 21.637], [4.658, 5.812, 18.008], [5.239, 7.921, 16.972], [5.183, 3.95, 15.596], [10.232, 8.718, 15.901], [3.343, 0.642, 17.435], [7.778, 4.855, 15.832], [1.549, 7.123, 16.531], [7.784, 4.152, 21.379], [8.025, 0.741, 11.493], [1.284, 4.343, 14.194], [4.54, 1.351, 15.373], [10.18, 0.78, 16.002], [9.46, 4.161, 19.65], [6.105, 7.8, 19.227], [1.71, 6.558, 14.306], [1.015, 7.431, 20.748], [9.37, 3.281, 14.239], [9.888, 0.794, 20.164], [0.484, 9.361, 18.388], [6.999, 1.544, 18.096], [6.566, 6.201, 21.198], [8.159, 2.833, 12.291], [5.525, 10.184, 18.135], [3.244, 0.192, 13.23], [3.471, 2.857, 13.499], [9.658, 8.73, 13.48], [1.722, 2.655, 18.636], [8.326, 6.993, 14.216], [6.37, 6.683, 12.206], [2.413, 6.861, 11.903]]}, "structure_after_r2SCAN": {"cell_angstrom": [10.5, 10.5, 31.0], "elements": "O O O O O Si Si O Si Si Si O Si Si O O O Si O Si Si O O Si Si Si O O O O O Si O O O O O O O O Si O O O Si O O O O O O O O Si O O O Si Si O Si Si Si O Si O Si O O O O O Hf O O O Hf O Hf O O O O O O O Hf O O O Hf Hf O O O O Hf O O O O O O Hf Hf O Hf O Hf O O Hf O O Hf Hf O O Hf O Hf O Hf O Hf O Hf O O Hf O Hf O O Hf O O O O O O O Hf Hf O Pr Pr O Pr O Pr Pr O Pr O Pr O O O O O O O Pr O Pr O O O Pr O O Pr Pr", "tags": "101011000000111100101101001100010011001110100001010111001011010010110110211222221212112212212221212111111112222111222112211211122212121221211211111111111111111111111111111111", "positions_angstrom": [[9.59, 7.209, 10.463], [6.463, 9.793, 5.254], [4.2, 8.746, 11.926], [7.145, 3.904, 5.634], [8.305, 5.634, 12.343], [9.25, 0.767, 8.97], [5.062, 9.721, 6.092], [4.737, 3.018, 6.178], [2.286, 0.317, 6.171], [1.471, 7.931, 7.44], [6.609, 5.971, 8.527], [3.157, 4.156, 7.908], [9.502, 4.658, 15.796], [9.571, 5.801, 11.354], [1.201, 8.114, 9.055], [5.342, 3.887, 17.223], [5.326, 6.929, 8.152], [5.747, 4.28, 6.369], [3.391, 5.29, 15.814], [3.699, 2.698, 7.367], [0.024, 8.525, 10.109], [4.591, 5.396, 12.563], [3.79, 0.089, 5.535], [4.867, 3.794, 12.429], [8.681, 3.822, 6.202], [6.807, 9.943, 8.521], [9.684, 9.832, 9.643], [5.729, 0.356, 12.21], [4.597, 8.189, 5.982], [6.177, 4.528, 7.92], [0.676, 4.201, 8.546], [3.882, 2.118, 10.084], [8.748, 3.639, 7.822], [8.982, 10.395, 5.314], [0.492, 5.547, 12.076], [6.738, 5.974, 10.091], [1.889, 9.407, 6.883], [8.011, 6.479, 7.806], [9.806, 2.116, 9.714], [7.639, 0.844, 8.745], [2.185, 4.3, 9.199], [4.516, 2.015, 8.586], [6.256, 3.543, 13.257], [9.978, 0.842, 7.531], [9.97, 1.032, 5.915], [5.452, 10.163, 7.631], [8.366, 7.775, 5.492], [2.454, 2.9, 10.053], [2.732, 6.909, 7.188], [0.786, 8.863, 11.496], [0.962, 0.732, 5.307], [2.074, 2.019, 15.116], [3.659, 0.634, 10.692], [3.461, 1.756, 14.278], [9.45, 2.54, 5.555], [2.49, 1.681, 7.045], [7.61, 9.025, 12.371], [7.912, 9.303, 5.832], [8.05, 7.174, 15.142], [6.578, 9.443, 10.055], [9.066, 6.73, 6.546], [7.046, 10.245, 11.473], [4.341, 6.862, 6.843], [4.889, 5.607, 5.938], [4.195, 10.349, 12.022], [9.337, 5.275, 5.864], [9.773, 3.621, 9.066], [4.888, 3.025, 11.016], [0.046, 7.358, 6.876], [2.528, 5.574, 10.05], [9.29, 4.472, 10.369], [7.828, 9.237, 7.466], [10.002, 10.492, 23.863], [4.154, 7.038, 21.6], [8.625, 11.17, 17.176], [0.614, 1.742, 23.583], [7.333, 8.742, 24.954], [6.182, 3.492, 25.393], [4.742, 3.49, 23.873], [3.374, 10.484, 25.335], [9.781, 10.414, 21.717], [0.93, 6.993, 25.399], [4.29, 1.44, 19.518], [6.182, 6.996, 25.393], [8.042, 8.266, 16.371], [7.605, 2.923, 20.085], [7.334, 5.243, 24.959], [3.372, 6.987, 25.347], [4.609, 10.437, 21.736], [0.615, 5.24, 23.586], [9.999, 3.492, 23.866], [3.622, 4.976, 17.765], [3.336, 1.741, 23.388], [5.862, 5.24, 23.577], [3.373, 3.483, 25.352], [9.653, 7.141, 21.586], [10.0, 6.992, 23.862], [4.542, 5.256, 19.695], [0.93, 3.49, 25.403], [9.358, 1.229, 13.768], [10.556, 7.679, 17.598], [4.189, 8.896, 19.674], [2.165, 3.2, 21.162], [0.694, 6.862, 19.273], [0.771, 3.672, 19.785], [4.643, 3.457, 21.809], [5.344, 7.2, 19.587], [5.863, 8.738, 23.568], [4.745, 6.988, 23.872], [3.34, 8.728, 23.387], [8.621, 3.496, 25.331], [0.546, 10.355, 19.892], [6.466, 7.159, 14.648], [2.335, 6.546, 18.203], [2.082, 8.738, 24.972], [2.08, 5.237, 24.979], [8.59, 5.242, 23.374], [9.065, 3.493, 16.857], [9.521, 9.379, 17.216], [8.59, 1.746, 23.374], [7.33, 1.743, 24.956], [9.435, 9.12, 19.452], [8.744, 1.738, 21.204], [8.621, 10.493, 25.324], [3.097, 8.931, 21.335], [9.782, 3.466, 21.745], [8.428, 8.69, 21.146], [3.337, 5.23, 23.395], [0.931, 10.49, 25.4], [4.747, 10.489, 23.865], [7.344, 10.623, 20.832], [2.082, 1.738, 24.974], [3.471, 9.39, 16.486], [0.618, 8.743, 23.578], [5.684, 10.373, 19.696], [6.182, 10.492, 25.386], [8.622, 6.996, 25.326], [2.126, 10.767, 21.102], [8.592, 8.74, 23.371], [1.636, 5.501, 20.56], [0.399, 5.419, 16.006], [5.86, 1.742, 23.571], [3.39, 5.037, 21.302], [3.537, 1.783, 21.289], [5.115, 6.75, 17.642], [5.682, 8.825, 16.602], [5.58, 4.945, 15.165], [10.569, 9.668, 15.556], [3.336, 1.041, 17.252], [8.152, 5.617, 15.72], [1.848, 7.731, 16.044], [8.28, 5.164, 20.994], [8.128, 0.893, 11.374], [1.588, 4.747, 14.078], [4.617, 1.641, 15.374], [10.284, 1.661, 15.727], [9.947, 5.173, 19.34], [6.542, 8.729, 18.877], [2.083, 6.955, 13.91], [1.44, 8.441, 20.349], [9.778, 3.817, 14.402], [10.284, 1.803, 19.84], [0.97, 10.587, 18.006], [7.154, 2.452, 17.816], [7.011, 7.168, 20.834], [8.439, 2.92, 12.45], [5.756, 10.967, 17.764], [3.336, 0.469, 13.282], [3.625, 3.154, 13.366], [9.773, 9.532, 13.209], [2.177, 3.565, 18.349], [9.216, 7.536, 14.158], [6.422, 7.022, 11.984], [2.471, 7.153, 11.652]]}, "notes_on_the_results": {"known_limit": "Where our DFT code holds a lanthanide's 4f shell in the core, it uses pslibrary's PAW files with an added f projector. That projector was set by agreement with VASP, so a repeat in VASP isn't wholly independent. "}, "run_times": ["melt and quench of 2 cells with the learned potential PET-MAD, 64 runs (174 atoms): 2,315 to 6,805 s each on 4 vCPUs (AMD EPYC, Intel Xeon).", "r²SCAN relaxation in our DFT code, 128 runs (174 atoms): 188 to 1,014 s each on 16 vCPUs (AMD EPYC, Intel Xeon).", "HSE06 single point in our DFT code, 4 runs (174 atoms): 614 to 946 s each on 16 vCPUs (AMD EPYC, Intel Xeon)."]}